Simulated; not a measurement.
{"subject": "A step of wet etching: the Si–Ge bond of Si(GeH₃)₂(OH)–GeH₃, attacked in water by HF, with 3 further water molecules", "context": "The cluster is a free molecule that stands for one site of SiGe, with no lattice to hold it. The etchant is met in dilute HF. Clusters and etchants are crossed systematically, so this needn't be a workable etch, and one step's rate isn't a film's etch rate.", "cluster_smiles": "O[Si:1]([GeH3])([GeH3])[GeH3:2]", "etchant_smiles": "[FH:3]", "numbered_atoms": "1 is the centre, 2 leaves it, and 3 or an atom like it attacks. Protons on N, O, S and halogens are free to move, so the names are of the starting forms.", "total_charge": 0, "method": {"search": "A learned potential (OrbMol-v2), with a correction for the solvent that we fitted to DFT, searched at random for the complexes, intermediates and saddles, with protons passing directly or by way of the other molecules. It kept only paths on which the named etchant breaks the named bond, though a water may bind the centre too, and which leave the cluster's other bonds whole. So an attack by another of the molecules, on another bond or on a capping group may be faster. Most of that search ran on a quicker network that we taught to copy the potential, which then refined the lowest. All structures are closed shells, so no path by way of radicals, or of the solid's own electrons and holes, was searched.", "structures_and_vibrations": "B3LYP-D4 in PySCF, in a C-PCM continuum of water with SMD's radii (but at least 2 Å for metals), then converged the lowest candidates, followed each saddle downhill to both its ends by relaxations in short steps, and gave the vibrations, by differences of its forces. Its basis is def2-SVP on H to F, and def2-TZVP on heavier atoms without the main groups' f functions, with diffuse functions on N, chalcogens and halogens. Every structure, vibration and energy here is from DFT or beyond. ", "energies": "Final energies are single points by PySCF, in the def2-TZVPD basis with density fitting, in SMD's continuum of water at 25 °C, with SMD18's radii for Br and I and at least 2 Å for each metal. Elements past Kr have def2's scalar-relativistic core potentials, and there is no other relativity, no spin–orbit coupling and no counterpoise correction. The second continuum is C-PCM, with 1.2 times the van der Waals radii (1.32 Å for H, and at least 2.4 Å for metals) and no surface tensions. The values in a vacuum are on the same structures. There most ions with two or more negative charges don't bind their last electrons, which only the basis holds in. CCSD(T) is a composite estimate of its basis limit in a vacuum, with ωB97M-V's solvation energy added: Hartree–Fock in quadruple zeta, MP2's correlation extrapolated from triple and quadruple zeta (both by PySCF), and Psi4's DLPNO-CCSD(T) less its local MP2 in triple zeta, with its normal cut-offs, but for a tight one on pairs and looser ones on triples. The bases are jun-cc-pV(n+d)Z for H, B to F and Al to Cl, cc-pwCVnZ for the d block, and aug-cc-pwCVnZ less its highest diffuse shell for the heavier p block, with core potentials from Cu on. The d block's outer cores and the heavier p block's d shells are correlated, and other cores are frozen. On 14 small reactions of ours, the local approximation was 0.014 eV (0.6% of their mean size) from canonical CCSD(T) on average, and at most 0.04 eV (3%), and bound every complex a little too weakly.", "charges_and_bond_orders": "Charges, Wiberg's bond orders (both in intrinsic atomic orbitals) and frontier levels are ωB97M-V's in SMD. Atoms are numbered by their lines in that point's own structure, and angles are in degrees.", "free_energies": "A free energy adds to each method's energy the zero-point and thermal terms of a rigid rotor and harmonic oscillator, with Grimme's free-rotor entropy for soft modes, at 1 mol/L. Each state is the lowest arrangement that was found for it, with no symmetry number or entropy of conformers, so values are for one bond. Changes of conformer and of hydrogen bonds, the moves of protons away from an intermediate's centre or within the reactants' and products' complexes, and a metal's uptake of water are all taken to be fast.", "barriers_and_rates": "The barrier is the largest rise in free energy along the path, from the separate reactants, their complex, or any intermediate that is reached before that rise's top. B3LYP-D4, with estimated thermal terms, judges which minima off the path are so reached. But where such a minimum seemed deep enough to raise the barrier, and its way in lay within about 30 kJ/mol of that top, ωB97M-V at 25 °C settles it for all methods. Every method's barrier is along the path that is lowest by ωB97M-V, which needn't be its own lowest. Rates are Eyring's, with no tunnelling or recrossing. The continuum is that of pure water at 25 °C at every temperature, which is a rough stand-in for a hot or concentrated bath, and its own entropy is counted in the energy. Bringing molecules together costs a gas's entropy here, so a barrier from the separate reactants probably grows too fast with temperature, by roughly 15 kJ/mol in 100 K, and these rates give no reliable activation energy."}, "known_errors": "These calculations missed their check against measurements, in every method. On 31 measured rates of molecules in water, ωB97M-V's barriers are 13 kJ/mol (17%) off on average, which is over a hundredfold in rate. It orders 49 of 53 clearly different pairs of molecules' rates rightly, but its differences are about as far off as the measured ones are large. Against 19 etch rates of Si, Ge and their compounds, each taken as one site's barrier, it's 27 kJ/mol (30%) off, and orders only 16 of 21 clear pairs rightly, so it doesn't predict selectivities. Its 22 activation energies are 30 kJ/mol (51%) too low on average. No molecule tested an oxidation, fluoride's attack on Si, or any bond of Si or Ge but Si–O, and nothing tested HfO₂, ZrO₂, a low-k film or any III–V compound but AlN. For bonds of Ge, ωB97M-V rightly makes SiGe slower than Si in TMAH, but with a barrier 40 kJ/mol (46%) too high. That of Ge in H₂O₂ is 57 (83%) too high, which wrongly makes it slower than Si there, though it really etches far faster. In our own tests, three new searches in place of the one, with an earlier and less thorough way of following them up, moved 102 barriers by 4 kJ/mol (6%) on average, 13 of them by over 10, and by at most 26. Converging and vibrating the structures again in a triple-zeta basis on every atom moved 21 smaller cases' barriers by 1.2 kJ/mol (1.4%) on average, and by at most 4. The forces leave out the grid's response. Adding it, on a finer grid, moved 34 structures' free energies by 0.3 kJ/mol on average (0.4% of a typical barrier), and by at most 3.", "separate_reactants": {"about": "The zero of every level is the cluster alone at 1 mol/L, and the etchant together with its waters at 1 mol/L, each in the continuum.", "cluster": {"centre": "Si2", "centre's_charge": 0.64, "centre's_neighbours": [{"atoms": "Si2–Ge5", "group": "GeH₃, which leaves", "length_ang": 2.399, "bond_order": 0.94, "charge": 0.19}, {"atoms": "Si2–O1", "group": "OH", "length_ang": 1.68, "bond_order": 0.74, "charge": -0.9, "hydrogen_bonds_accepted": 0, "angle_from_the_leaving_atom": 111}, {"atoms": "Si2–Ge3", "group": "GeH₃", "length_ang": 2.399, "bond_order": 0.94, "charge": 0.19, "angle_from_the_leaving_atom": 109}, {"atoms": "Si2–Ge4", "group": "GeH₃", "length_ang": 2.391, "bond_order": 0.97, "charge": 0.22, "angle_from_the_leaving_atom": 110}], "highest_filled_eV": -9.041, "lowest_empty_eV": 0.87}, "etchant_with_its_waters": {"molecules": "HF + 3 H₂O", "highest_filled_eV": -11.694}}, "mechanism": "associative: the centre takes a new group, and the bond breaks afterwards", "lowest_path_found": [{"point": "the reactants' complex", "molecules": "Ge₃SiH₁₀O + HF + 3 H₂O", "free_energy_at_25_C_kJ_per_mol": {"ωB97M-V": 21.4, "PBE0-D3(BJ)": 15.3, "r²SCAN-D4": 17.1, "LC-ωPBE-D3(BJ)": 19.2, "ωB97M-V in C-PCM": 26.5}, "energy_without_thermal_terms_by_ωB97M-V_kJ_per_mol": -35.0, "centre": "Si2", "centre's_charge": 0.62, "centre's_neighbours": [{"atoms": "Si2–Ge5", "group": "GeH₃, which leaves", "length_ang": 2.391, "bond_order": 0.97, "charge": 0.22}, {"atoms": "Si2–O1", "group": "OH", "length_ang": 1.676, "bond_order": 0.74, "charge": -0.89, "hydrogen_bonds_accepted": 1, "angle_from_the_leaving_atom": 106}, {"atoms": "Si2–Ge3", "group": "GeH₃", "length_ang": 2.398, "bond_order": 0.95, "charge": 0.21, "angle_from_the_leaving_atom": 111}, {"atoms": "Si2–Ge4", "group": "GeH₃", "length_ang": 2.401, "bond_order": 0.94, "charge": 0.19, "angle_from_the_leaving_atom": 110}]}, {"point": "saddle 1", "what": "Between the two ends of its descents, Si2–F6 forms, H23 moves from O9 to O8 and H25 moves from F6 to O9.", "unstable_mode_per_cm": "305i", "that_mode_mostly_changes": ["O8–H23", "O9–H23"], "free_energy_at_25_C_kJ_per_mol": {"ωB97M-V": 57.4, "PBE0-D3(BJ)": 58.0, "r²SCAN-D4": 49.4, "LC-ωPBE-D3(BJ)": 61.8, "ωB97M-V in C-PCM": 66.6}, "energy_without_thermal_terms_by_ωB97M-V_kJ_per_mol": 1.4, "note": "By ωB97M-V, with the thermal terms, it lies under a neighbouring minimum, and so is no barrier from that side.", "centre": "Si2", "centre's_charge": 0.82, "centre's_neighbours": [{"atoms": "Si2–Ge5", "group": "GeH₃, which leaves", "length_ang": 2.491, "bond_order": 0.79, "charge": 0.04}, {"atoms": "Si2–O1", "group": "OH", "length_ang": 1.711, "bond_order": 0.68, "charge": -0.86, "hydrogen_bonds_accepted": 1, "angle_from_the_leaving_atom": 89}, {"atoms": "Si2–Ge3", "group": "GeH₃", "length_ang": 2.401, "bond_order": 0.92, "charge": 0.18, "angle_from_the_leaving_atom": 96}, {"atoms": "Si2–Ge4", "group": "GeH₃", "length_ang": 2.404, "bond_order": 0.91, "charge": 0.15, "angle_from_the_leaving_atom": 94}, {"atoms": "Si2–F6", "group": "F", "length_ang": 1.922, "bond_order": 0.3, "charge": -0.63, "hydrogen_bonds_accepted": 1, "angle_from_the_leaving_atom": 174}], "other_changing_bonds": [{"atoms": "F6–H25", "length_ang": 1.509, "bond_order": 0.16}, {"atoms": "O8–H23", "length_ang": 1.267, "bond_order": 0.37}, {"atoms": "O9–H23", "length_ang": 1.157, "bond_order": 0.47}]}, {"point": "intermediate 1", "what": "an adduct", "molecules": "Ge₃SiH₁₀OF⁻ + H₃O⁺ + 2 H₂O", "free_energy_at_25_C_kJ_per_mol": {"ωB97M-V": 58.3, "PBE0-D3(BJ)": 59.3, "r²SCAN-D4": 51.2, "LC-ωPBE-D3(BJ)": 64.9, "ωB97M-V in C-PCM": 69.3}, "energy_without_thermal_terms_by_ωB97M-V_kJ_per_mol": -4.3, "centre": "Si2", "centre's_charge": 0.86, "centre's_neighbours": [{"atoms": "Si2–Ge5", "group": "GeH₃, which leaves", "length_ang": 2.518, "bond_order": 0.76, "charge": 0.01}, {"atoms": "Si2–O1", "group": "OH", "length_ang": 1.718, "bond_order": 0.66, "charge": -0.86, "hydrogen_bonds_accepted": 1, "angle_from_the_leaving_atom": 87}, {"atoms": "Si2–Ge3", "group": "GeH₃", "length_ang": 2.402, "bond_order": 0.92, "charge": 0.17, "angle_from_the_leaving_atom": 94}, {"atoms": "Si2–Ge4", "group": "GeH₃", "length_ang": 2.409, "bond_order": 0.9, "charge": 0.14, "angle_from_the_leaving_atom": 92}, {"atoms": "Si2–F6", "group": "F", "length_ang": 1.839, "bond_order": 0.35, "charge": -0.64, "hydrogen_bonds_accepted": 1, "angle_from_the_leaving_atom": 174}]}, {"point": "saddle 2", "what": "Between the two ends of its descents, Si2–Ge5 breaks.", "unstable_mode_per_cm": "44i", "that_mode_mostly_changes": ["Si2–Ge5"], "free_energy_at_25_C_kJ_per_mol": {"ωB97M-V": 71.9, "PBE0-D3(BJ)": 78.3, "r²SCAN-D4": 73.6, "LC-ωPBE-D3(BJ)": 92.7, "ωB97M-V in C-PCM": 85.5}, "energy_without_thermal_terms_by_ωB97M-V_kJ_per_mol": 14.7, "centre": "Si2", "centre's_charge": 1.15, "centre's_neighbours": [{"atoms": "Si2–Ge5", "group": "GeH₃, which leaves", "length_ang": 3.559, "bond_order": 0.1, "charge": -0.37}, {"atoms": "Si2–O1", "group": "OH", "length_ang": 1.68, "bond_order": 0.69, "charge": -0.86, "hydrogen_bonds_accepted": 1, "angle_from_the_leaving_atom": 69}, {"atoms": "Si2–Ge3", "group": "GeH₃", "length_ang": 2.402, "bond_order": 0.92, "charge": 0.16, "angle_from_the_leaving_atom": 78}, {"atoms": "Si2–Ge4", "group": "GeH₃", "length_ang": 2.396, "bond_order": 0.93, "charge": 0.19, "angle_from_the_leaving_atom": 80}, {"atoms": "Si2–F6", "group": "F", "length_ang": 1.643, "bond_order": 0.6, "charge": -0.59, "hydrogen_bonds_accepted": 0, "angle_from_the_leaving_atom": 168}]}, {"point": "intermediate 2", "what": "an intermediate with the bond broken and a new group on the centre", "molecules": "Ge₂SiH₇OF + GeH₃⁻ + H₃O⁺ + 2 H₂O", "free_energy_at_25_C_kJ_per_mol": {"ωB97M-V": 64.3, "PBE0-D3(BJ)": 67.8, "r²SCAN-D4": 60.0, "LC-ωPBE-D3(BJ)": 85.2, "ωB97M-V in C-PCM": 80.1}, "energy_without_thermal_terms_by_ωB97M-V_kJ_per_mol": 9.5, "centre": "Si2", "centre's_charge": 1.17, "centre's_neighbours": [{"atoms": "Si2–Ge5", "group": "GeH₃, which leaves", "length_ang": 4.288, "bond_order": 0, "charge": -0.33}, {"atoms": "Si2–O1", "group": "OH", "length_ang": 1.654, "bond_order": 0.77, "charge": -0.87, "hydrogen_bonds_accepted": 1, "angle_from_the_leaving_atom": 41}, {"atoms": "Si2–Ge3", "group": "GeH₃", "length_ang": 2.398, "bond_order": 0.93, "charge": 0.17, "angle_from_the_leaving_atom": 73}, {"atoms": "Si2–Ge4", "group": "GeH₃", "length_ang": 2.392, "bond_order": 0.94, "charge": 0.19, "angle_from_the_leaving_atom": 136}, {"atoms": "Si2–F6", "group": "F", "length_ang": 1.641, "bond_order": 0.6, "charge": -0.59, "hydrogen_bonds_accepted": 0, "angle_from_the_leaving_atom": 110}], "imaginary_modes_counted_as_real_per_cm": ["17i"]}, {"point": "saddle 3", "what": "Between the two ends of its descents, H10 moves from O8 to O1 and H20 moves from O1 to Ge5.", "unstable_mode_per_cm": "1121i", "that_mode_mostly_changes": ["O1–H20", "Ge5–H20"], "free_energy_at_25_C_kJ_per_mol": {"ωB97M-V": 58.9, "PBE0-D3(BJ)": 58.2, "r²SCAN-D4": 45.5, "LC-ωPBE-D3(BJ)": 72.9, "ωB97M-V in C-PCM": 66.2}, "energy_without_thermal_terms_by_ωB97M-V_kJ_per_mol": 23.3, "note": "By ωB97M-V, with the thermal terms, it lies under a neighbouring minimum, and so is no barrier from that side.", "centre": "Si2", "centre's_charge": 1.18, "centre's_neighbours": [{"atoms": "Si2–Ge5", "group": "GeH₃, which leaves", "length_ang": 4.176, "bond_order": 0, "charge": -0.13}, {"atoms": "Si2–O1", "group": "OH", "length_ang": 1.628, "bond_order": 0.84, "charge": -0.92, "hydrogen_bonds_accepted": 1, "angle_from_the_leaving_atom": 39}, {"atoms": "Si2–Ge3", "group": "GeH₃", "length_ang": 2.396, "bond_order": 0.93, "charge": 0.17, "angle_from_the_leaving_atom": 138}, {"atoms": "Si2–Ge4", "group": "GeH₃", "length_ang": 2.4, "bond_order": 0.92, "charge": 0.15, "angle_from_the_leaving_atom": 73}, {"atoms": "Si2–F6", "group": "F", "length_ang": 1.648, "bond_order": 0.58, "charge": -0.6, "hydrogen_bonds_accepted": 0, "angle_from_the_leaving_atom": 111}], "other_changing_bonds": [{"atoms": "O1–H10", "length_ang": 1.46, "bond_order": 0.22}, {"atoms": "O1–H20", "length_ang": 1.212, "bond_order": 0.41}, {"atoms": "Ge5–H20", "length_ang": 1.879, "bond_order": 0.51}, {"atoms": "O8–H10", "length_ang": 1.047, "bond_order": 0.61}]}, {"point": "the products' complex", "molecules": "Ge₂SiH₇OF + GeH₄ + 3 H₂O", "free_energy_at_25_C_kJ_per_mol": {"ωB97M-V": -73.4, "PBE0-D3(BJ)": -53.8, "r²SCAN-D4": -64.5, "LC-ωPBE-D3(BJ)": -64.3, "ωB97M-V in C-PCM": -64.0}, "energy_without_thermal_terms_by_ωB97M-V_kJ_per_mol": -123.4, "centre": "Si2", "centre's_charge": 1.18, "centre's_neighbours": [{"atoms": "Si2–Ge5", "group": "GeH₄, which leaves", "length_ang": 4.463, "bond_order": 0, "charge": 0.38}, {"atoms": "Si2–O1", "group": "OH", "length_ang": 1.64, "bond_order": 0.8, "charge": -0.89, "hydrogen_bonds_accepted": 1}, {"atoms": "Si2–Ge3", "group": "GeH₃", "length_ang": 2.4, "bond_order": 0.92, "charge": 0.16}, {"atoms": "Si2–Ge4", "group": "GeH₃", "length_ang": 2.393, "bond_order": 0.94, "charge": 0.18}, {"atoms": "Si2–F6", "group": "F", "length_ang": 1.645, "bond_order": 0.59, "charge": -0.6, "hydrogen_bonds_accepted": 0}]}], "barrier": {"at_25_C_kJ_per_mol": {"ωB97M-V": 71.9, "PBE0-D3(BJ)": 78.3, "r²SCAN-D4": 73.6, "LC-ωPBE-D3(BJ)": 92.7, "ωB97M-V in C-PCM": 85.5}, "range_over_the_methods_kJ_per_mol": 20.8, "that_range_as_percent_of_ωB97M-V's_barrier": 29, "by_ωB97M-V_it_runs": "from the separate reactants to saddle 2", "its_parts_by_ωB97M-V_kJ_per_mol": {"energy_in_a_vacuum": 60.1, "the_continuum": -45.4, "zero_point_energy": 5.1, "thermal_enthalpy": -0.1, "minus_T_times_entropy": 52.1}, "the_same_rise_by_the_structures'_B3LYP-D4_kJ_per_mol": 87.3}, "rates": [{"celsius": 25, "barrier_by_ωB97M-V_kJ_per_mol": 71.9, "log10_of_the_rate_per_second_with_1_mol_per_L_of_etchant": {"ωB97M-V": 0.2, "PBE0-D3(BJ)": -0.9, "r²SCAN-D4": -0.1, "LC-ωPBE-D3(BJ)": -3.4, "ωB97M-V in C-PCM": -2.2}, "log10_of_the_dilute_rate_constant_from_the_separate_reactants_by_ωB97M-V_L_per_mol_s": 0.2}, {"celsius": 80, "barrier_by_ωB97M-V_kJ_per_mol": 82.0, "log10_of_the_rate_per_second_with_1_mol_per_L_of_etchant": {"ωB97M-V": 0.7, "PBE0-D3(BJ)": -0.2, "r²SCAN-D4": 0.5, "LC-ωPBE-D3(BJ)": -2.3, "ωB97M-V in C-PCM": -1.3}}], "net_reaction": {"about": "That bond's reaction with the neutral reagent, between separate molecules in the continuum with no explicit water, each at 1 mol/L but for water, which is pure. Against eight measured equilibria, ωB97M-V's net reactions are 28 kJ/mol (109%) too favourable for the four in which HF replaces a borate's OH, and 6 (47%) off on average for the rest. Against the NBS tables (Wagman et al., J. Phys. Chem. Ref. Data 11, Suppl. 2, 1982), ωB97M-V in SMD hydrates a lone HF 14 kJ/mol (43%) too weakly, and a water 4 kJ/mol (16%) too strongly, which by itself makes the side with HF too high.", "smiles": "F + O[Si]([GeH3])([GeH3])[GeH3] >> O[Si](F)([GeH3])[GeH3] + [GeH4]", "free_energy_at_25_C_kJ_per_mol": {"ωB97M-V": -120.1, "PBE0-D3(BJ)": -99.8, "r²SCAN-D4": -116.3, "LC-ωPBE-D3(BJ)": -108.9, "CCSD(T)": -113.2, "ωB97M-V in C-PCM": -119.8}, "energy_without_thermal_terms_by_ωB97M-V_kJ_per_mol": -111.7}, "other_saddles_or_held_points": {"about": "These are the structures' own B3LYP-D4 energies, with no thermal terms, above the reactants' complex. None is on the paths above.", "list": [{"between": ["the reactants' complex", "an adduct"], "is_a_saddle": true, "energy_kJ_per_mol": 66.0, "changing_bonds_ang": ["O–H 1.59", "Si–F 1.91", "F–H 1.52", "O–H 1.17", "O–H 1.25"]}]}, "starts_in_the_search": 9294, "series": ["Si–GeH₃, with OH or GeH₃ on the centre, in which what changes is the number of GeH₃ groups on the centre", "Si(OH)–GeH₃, with SiH₃ or GeH₃ on the centre, in which what changes is the number of GeH₃ groups on the centre", "M(OH) with three M′H₃ groups, one of which leaves, in which what changes is the elements M and M′", "Si(GeH₃)₂(OH)–GeH₃ with each etchant"], "structures_ang": {"the separate cluster": ["O -1.601 1.310 -0.637", "Si -0.357 0.302 -0.127", "Ge -1.096 -1.977 -0.010", "Ge 0.245 1.088 2.049", "Ge 1.526 0.444 -1.608", "H -1.980 1.153 -1.516", "H -2.286 -2.132 0.962", "H -1.546 -2.491 -1.396", "H 0.051 -2.884 0.485", "H -0.954 1.015 3.019", "H 0.738 2.549 1.998", "H 1.381 0.213 2.617", "H 2.654 -0.492 -1.122", "H 1.140 0.020 -3.042", "H 2.087 1.881 -1.673"], "the reactants' complex": ["O -1.239 -0.081 -0.500", "Si -0.656 -0.254 1.062", "Ge -1.638 -2.173 2.112", "Ge 1.731 -0.506 1.053", "Ge -1.256 1.759 2.206", "F 1.765 -0.662 -3.276", "O -0.527 2.289 -1.673", "O 1.944 1.516 -2.282", "O -0.426 -1.918 -2.246", "H -0.968 -0.785 -1.157", "H -1.269 -3.467 1.352", "H -1.133 -2.313 3.564", "H -3.179 -2.067 2.146", "H 2.232 -0.916 2.456", "H 2.451 0.806 0.667", "H 2.171 -1.597 0.053", "H -2.788 1.926 2.291", "H -0.681 2.989 1.470", "H -0.690 1.744 3.641", "H 1.845 0.272 -2.839", "H -0.534 2.937 -0.951", "H -0.867 1.456 -1.264", "H 1.029 1.849 -2.040", "H 2.424 1.447 -1.440", "H 0.394 -1.534 -2.628", "H -0.136 -2.717 -1.779"], "saddle 1": ["O 1.492 0.121 -0.619", "Si -0.038 -0.606 -0.852", "Ge -0.634 -1.572 -2.968", "Ge -1.802 -0.385 0.767", "Ge 0.861 -2.708 0.136", "F -0.551 1.089 -1.598", "O 1.958 0.692 2.009", "O 0.061 2.500 2.121", "O -0.470 3.155 -0.152", "H 1.875 0.410 1.064", "H -0.989 -3.072 -2.830", "H 0.567 -1.496 -3.946", "H -1.826 -0.887 -3.681", "H -1.260 -0.460 2.217", "H -2.655 0.904 0.676", "H -2.777 -1.581 0.618", "H 1.498 -2.556 1.555", "H -0.193 -3.842 0.326", "H 1.991 -3.394 -0.696", "H -0.729 2.103 2.523", "H 1.560 1.009 -1.005", "H 1.763 -0.106 2.525", "H -0.209 2.829 0.927", "H 0.774 1.781 2.125", "H -0.505 2.340 -0.756", "H 0.239 3.732 -0.486"], "intermediate 1": ["O 1.460 0.193 -0.689", "Si -0.085 -0.519 -0.933", "Ge -0.605 -1.647 -2.989", "Ge -1.876 -0.345 0.669", "Ge 0.837 -2.588 0.168", "F -0.586 1.087 -1.676", "O 2.006 0.694 1.887", "O 0.173 2.355 2.234", "O -0.551 3.176 -0.032", "H 1.890 0.448 0.928", "H -1.253 -3.025 -2.709", "H 0.688 -1.939 -3.794", "H -1.556 -0.889 -3.950", "H -1.343 -0.274 2.124", "H -2.835 0.861 0.498", "H -2.750 -1.623 0.609", "H 1.429 -2.357 1.598", "H -0.182 -3.750 0.392", "H 2.015 -3.289 -0.586", "H -0.592 1.900 2.632", "H 1.540 1.075 -1.087", "H 1.845 -0.130 2.376", "H -0.122 2.689 1.282", "H 0.944 1.632 2.118", "H -0.567 2.437 -0.690", "H 0.076 3.829 -0.381"], "saddle 2": ["O 0.368 1.588 0.246", "Si 1.574 0.559 -0.309", "Ge 0.999 -1.763 -0.084", "Ge 2.501 1.242 -2.411", "Ge -1.339 0.336 -2.343", "F 2.719 0.844 0.833", "O -1.069 0.761 2.274", "O -2.952 -0.411 1.009", "O 0.271 -0.962 3.631", "H 0.846 -1.514 3.074", "H 1.759 -2.376 1.116", "H 1.401 -2.537 -1.354", "H -0.509 -1.955 0.158", "H 1.996 2.644 -2.801", "H 4.044 1.287 -2.317", "H 2.113 0.241 -3.514", "H -1.019 -1.010 -3.135", "H -2.090 1.053 -3.554", "H -2.687 -0.240 -1.676", "H -0.344 1.583 -0.445", "H -0.474 1.134 1.548", "H -1.843 0.280 1.787", "H -2.796 -0.326 0.043", "H -3.816 0.005 1.162", "H -0.526 0.069 2.801", "H 0.871 -0.530 4.260"], "intermediate 2": ["O -0.321 1.196 0.794", "Si 0.697 0.745 2.017", "Ge 0.610 -1.613 2.446", "Ge 2.859 1.623 1.490", "Ge -2.603 -0.838 -0.216", "F 0.163 1.490 3.378", "O -1.770 1.389 -3.004", "O 0.743 -1.457 -1.684", "O 0.427 1.081 -1.725", "H -1.145 0.609 0.620", "H -0.806 -2.073 2.839", "H 1.057 -2.385 1.189", "H 1.580 -1.958 3.595", "H 3.841 1.382 2.652", "H 2.779 3.136 1.205", "H 3.392 0.907 0.234", "H -1.814 -2.067 -0.887", "H -3.829 -1.722 0.283", "H -3.305 -0.393 -1.593", "H -0.142 -1.762 -1.395", "H -1.724 1.099 -3.929", "H 0.611 0.065 -1.743", "H -2.387 0.763 -2.568", "H 1.336 -1.707 -0.956", "H -0.434 1.226 -2.274", "H 0.184 1.264 -0.765"], "saddle 3": ["O -0.063 -0.978 0.048", "Si 0.837 -1.181 1.389", "Ge -0.049 0.124 3.192", "Ge 3.167 -0.826 0.934", "Ge 1.222 -0.915 -2.761", "F 0.711 -2.753 1.866", "O -2.150 0.711 -2.885", "O -2.272 0.131 -0.359", "O -2.422 2.319 1.031", "H -1.361 -0.337 -0.141", "H 0.074 1.627 2.856", "H -1.542 -0.193 3.423", "H 0.715 -0.133 4.507", "H 3.991 -0.963 2.232", "H 3.391 0.593 0.374", "H 3.712 -1.844 -0.089", "H 0.333 -0.203 -3.869", "H 2.564 -0.118 -2.985", "H 1.561 -2.240 -3.546", "H 0.464 -0.990 -1.044", "H -1.277 0.416 -3.212", "H -2.170 1.667 -3.057", "H -2.332 0.984 0.192", "H -2.240 0.391 -1.345", "H -1.662 2.386 1.634", "H -3.199 2.324 1.612"], "the products' complex": ["O 0.913 0.097 1.345", "Si 1.965 0.793 0.296", "Ge 0.948 2.528 -1.014", "Ge 3.083 -0.963 -0.884", "Ge -1.882 -0.376 -1.642", "F 3.117 1.548 1.195", "O -2.620 -1.212 1.961", "O -0.254 -2.408 1.160", "O -1.333 1.197 2.127", "H 0.085 0.584 1.656", "H 2.009 3.581 -1.396", "H 0.350 1.949 -2.309", "H -0.175 3.224 -0.219", "H 2.095 -1.698 -1.809", "H 4.227 -0.390 -1.743", "H 3.676 -1.980 0.113", "H -2.143 0.020 -3.107", "H -2.904 -1.446 -1.213", "H -0.461 -0.944 -1.513", "H -0.330 -2.605 0.214", "H -2.029 0.861 -0.744", "H -3.228 -1.228 1.206", "H -1.829 -1.720 1.654", "H 0.254 -1.565 1.193", "H -1.897 0.383 2.065", "H -1.638 1.771 1.407"]}, "run_times": ["search by a learned potential (OrbMol-v2) plus a model of solvation (26 atoms): 662 s on 32 vCPUs (AMD EPYC).", "convergence of saddles, with the descents to their ends, by B3LYP-D4 in C-PCM water, in PySCF, 6 runs (26 atoms): 614 to 1,109 s each on 8 vCPUs (AMD EPYC, Intel Xeon).", "relaxation of the lowest candidates by B3LYP-D4 in C-PCM water, in PySCF, 5 runs (15 to 26 atoms): 36 to 761 s each on 8 vCPUs (AMD EPYC, Intel Xeon).", "vibrations by B3LYP-D4 in C-PCM water, in PySCF, 7 runs (26 atoms): 501 to 836 s each on 32 vCPUs (AMD EPYC).", "search by a learned potential (OrbMol-v2) plus a model of solvation, 3 runs (11 to 15 atoms): 23 to 238 s each on 16 vCPUs (AMD EPYC).", "vibrations by B3LYP-D4 in C-PCM water, in PySCF, 2 runs (12 to 15 atoms): 107 to 199 s each on 16 vCPUs (AMD EPYC, Intel Xeon).", "relaxation of the lowest candidates by B3LYP-D4 in C-PCM water, in PySCF, 4 runs (2 to 12 atoms): 12 to 159 s each on 4 vCPUs (AMD EPYC).", "vibrations by B3LYP-D4 in C-PCM water, in PySCF, 3 runs (2 to 11 atoms): 7 to 113 s each on 4 vCPUs (AMD EPYC).", "search by a learned potential (OrbMol-v2) plus a model of solvation, 2 runs (2 to 5 atoms): 11 to 15 s each on 4 vCPUs (AMD EPYC).", "def2-TZVPD single points in PySCF, in four functionals in SMD water, and in ωB97M-V also in C-PCM and a vacuum, 12 runs (2 to 26 atoms): 11 to 1,118 s each on 4 vCPUs (AMD EPYC, Intel Xeon)."]}